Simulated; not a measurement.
{"formula": "CsNaO", "space_group": "P4/nmm", "property": "spin–orbit splittings at the band edges", "method": {"name": "r²SCAN with spin–orbit coupling", "program": "dft", "known_error": "In our tests on 11 semiconductors with no atom heavier than tellurium, r²SCAN's split-off energies were typically 5% under the measured ones (in Carrier and Wei, arXiv:cond-mat/0403409), while its gaps are usually too narrow, and its spin splittings have had only one test against measurement (Sakano et al., arXiv:1205.3005)."}, "notes": ["The bands, and so the gap, were made self-consistent with spin–orbit coupling, with no atom moved.", "The crystal has an inversion, which with time reversal keeps every level twofold, so no band's spins are split.", "The remaining notes are on the crystal's structure and ground state.", "The gap in r²SCAN+rVV10 is typically 20 to 30% too narrow, by our tests."], "values": {"r²SCAN_gap_without_the_coupling_eV": 2.89, "r²SCAN_gap_with_the_coupling_eV": 2.87, "valence_top_at": "Γ", "conduction_bottom_at": "Γ", "valence_spin_splitting_meV": 0, "valence_spin_splitting_coefficient_α_eV_Å": 0, "conduction_spin_splitting_meV": 0, "conduction_spin_splitting_coefficient_α_eV_Å": 0}, "structure": {"origin_choice": 2, "cell": {"a": 3.909, "c": 8.031}, "sites": [["Cs", "2c", 0.25, 0.25, 0.325], ["Na", "2a", 0.75, 0.25, 0], ["O", "2c", 0.25, 0.25, 0.8382]], "relaxed_in": "r²SCAN+rVV10", "starting_structure": "a calculated one, made by putting other elements into a structure from the Materials Project or the Crystallography Open Database and relaxing it with the learned potential PET-OMat"}, "ground_state": {"method": "r²SCAN+rVV10", "program": "dft", "energy_above_hull_meV_per_atom": 0, "magnetic_order": "none"}, "notes_on_the_results": {"notes": ["Without the coupling, neither edge is a threefold level that lies clear of the other bands, so no split-off energy is given."]}, "run_times": {"this_property": ["r²SCAN single point, 2 runs (6 atoms): 4 s (64 k-points) and 4 s (294 k-points) on 4 vCPUs (Intel Xeon).", "r²SCAN single point with band energies, 3 runs (6 atoms, 64 k-points): from 5 s (bands at 69 k-points) to 9 s (bands at 11 k-points) on 4 vCPUs (Intel Xeon), summing to 19 s.", "r²SCAN+SOC single point with band energies (6 atoms, 64 k-points, with a search for the band edges over many further k-points): 4 s on 16 vCPUs (AMD EPYC).", "Together these used 2.9 vCPU-minutes."]}}